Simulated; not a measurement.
{"formula": "PbB2O3F2", "space_group": "P31m", "property": "lattice thermal conductivity", "of": {"temperature_K": 300}, "method": {"name": "the phonons' Boltzmann equation with three-phonon, four-phonon and isotope scattering, and wave-like tunnelling between branches, on forces from r²SCAN", "program": "The DFT code, phono3py 4.13 and FourPhonon 1.3, with our own scripts for the force constants", "known_error": "In our test of r²SCAN near 300 K on 44 crystals that are bonded in three dimensions, it lay typically 13% above single crystals' measured values and 50% above polycrystals', and one in ten was off by a factor of 2."}, "notes": ["The crystal is taken as perfectly ordered, and any mixing of its elements on one kind of site, as in a solid solution, would usually lower the conductivity, and greatly if their masses differ widely.", "The conductivity is a mean over directions, for the perfect lattice as it is at 0 K, whether or not that survives to this temperature.", "The force constants were fitted to the forces in 170 randomly displaced supercells, with Born charges found by perturbation theory with r²SCAN.", "The strongest bonds set the cubic forces' share, which says little of a loosely held atom.", "The carriers' medians are weighted by the heat that each mode carries, and that of the free path needn't be the product of the other two. These medians follow whichever modes still carry the heat, so more scattering can raise them.", "The carriers' speed along a direction is only its part that way, and the figures that name no direction are of the mean.", "Branches are counted from the lowest at each wavevector.", "The phonons' mesh has 1,331 wavevectors, and a listed mode's share of the heat is that of all its equivalent wavevectors together. The modes nearest Γ also stand for the longer waves that the mesh misses, so their shares, and those of the lowest frequencies, depend on the mesh.", "Tunnelling between branches is in the conductivity, and is left out of the shares of the heat and of the medians.", "The grains' walls are taken to scatter every phonon. The values by axis within one grain have the bulk crystal's tunnelling.", "Wavevectors q are in the reciprocal axes of the conventional cell.", "The vibrations are calculated without spin–orbit coupling, which can shift them with such heavy atoms.", "The remaining notes are on the crystal's structure and ground state.", "The gap in r²SCAN is typically 20 to 30% too narrow, by our tests.", "With spin–orbit coupling a gap in r²SCAN is usually too narrow, so it needn't be nearer the real one than the gap without."], "values": {"conductivity_W_per_m_K": 8.8, "conductivity_by_axis_W_per_m_K": {"a": 11, "b": 11, "c": 4.1}, "isotopically_pure_conductivity_W_per_m_K": 8.9, "conductivity_in_100_nm_grains_W_per_m_K": 5.3, "conductivity_by_axis_within_one_100_nm_grain_W_per_m_K": {"a": 7.1, "b": 7.1, "c": 1.8}, "frequency_below_which_heat_is_carried_in_100_nm_grains_cm-1": {"50%": 167, "90%": 577}, "percent_of_heat_by_the_lowest_three_branches_in_100_nm_grains": 41, "lattice_thermal_diffusivity_mm2_per_s": 3.6, "isochoric_heat_capacity_MJ_per_m3_K": 2.42, "heat_carriers": {"median_free_path_nm": 47, "median_speed_km_per_s": 2.7, "median_lifetime_ps": 18, "percent_of_heat_capacity_that_carries_half_the_heat": 1.0}, "heat_carriers_along_the_best_direction": {"median_speed_km_per_s": 2.2, "median_lifetime_ps": 13, "percent_of_heat_capacity_that_carries_half_the_heat": 1.1}, "heat_carriers_along_the_worst_direction": {"median_speed_km_per_s": 2.2, "median_lifetime_ps": 50, "percent_of_heat_capacity_that_carries_half_the_heat": 0.17}, "frequency_below_which_heat_is_carried_cm-1": {"50%": 51, "90%": 531}, "percent_of_heat_by_frequency_cm-1": {"0 to 100": 63, "100 to 200": 11, "200 to 300": 7, "300 to 400": 5, "400 to 500": 3, "500 to 600": 6, "600 to 700": 4, "over 700": 2}, "percent_of_heat_by_branch": {"1": 15, "2": 15, "3": 34, "4": 2, "5": 5, "6": 3, "7 to 24": 26}, "modes_that_carry_the_most_heat": [{"branch": 3, "at": "q = (1/11, 0, 0)", "equivalent_wavevectors": 6, "frequency_cm-1": 45, "speed_km_per_s": 5.2, "lifetime_ps": 100, "percent_of_heat": 13.1}, {"branch": 3, "at": "q = (1/11, 0, 1/11)", "equivalent_wavevectors": 12, "frequency_cm-1": 49, "speed_km_per_s": 4.6, "lifetime_ps": 50, "percent_of_heat": 8.7}, {"branch": 3, "at": "q = (0, 0, 1/11)", "equivalent_wavevectors": 2, "frequency_cm-1": 27, "speed_km_per_s": 4.0, "lifetime_ps": 200, "percent_of_heat": 4.7}, {"branch": 2, "at": "q = (1/11, 0, 1/11)", "equivalent_wavevectors": 12, "frequency_cm-1": 31, "speed_km_per_s": 2.7, "lifetime_ps": 53, "percent_of_heat": 3.2}, {"branch": 2, "at": "q = (1/11, 0, 0)", "equivalent_wavevectors": 6, "frequency_cm-1": 27, "speed_km_per_s": 3.0, "lifetime_ps": 69, "percent_of_heat": 3.0}, {"branch": 1, "at": "q = (1/11, 0, 0)", "equivalent_wavevectors": 6, "frequency_cm-1": 20, "speed_km_per_s": 2.5, "lifetime_ps": 79, "percent_of_heat": 2.5}, {"branch": 1, "at": "q = (1/11, 0, 1/11)", "equivalent_wavevectors": 12, "frequency_cm-1": 23, "speed_km_per_s": 2.4, "lifetime_ps": 51, "percent_of_heat": 2.3}, {"branch": 3, "at": "q = (1/11, 0, 2/11)", "equivalent_wavevectors": 12, "frequency_cm-1": 60, "speed_km_per_s": 3.3, "lifetime_ps": 17, "percent_of_heat": 1.3}], "heat_capacity_weighted_anharmonic_linewidth_percent_of_frequency": 1.2, "cubic_forces_at_classical_thermal_displacements_percent_of_harmonic": 12, "four_phonon_percent_of_heat_carrying_phonons_scattering": 15, "tunnelling_percent_of_conductivity": 2}, "structure": {"cell": {"a": 4.527, "c": 4.716}, "sites": [["Pb", "1a", 0, 0, 0], ["B", "2b", "1/3", "2/3", 0.4364], ["O", "3c", 0.3998, 0, 0.3381], ["F", "2b", "1/3", "2/3", 0.7451]], "relaxed_in": "r²SCAN", "starting_structure": "a calculated one from the Open Quantum Materials Database"}, "ground_state": {"method": "r²SCAN", "program": "dft", "energy_above_hull_meV_per_atom": 0, "magnetic_order": "none"}, "notes_on_the_results": {"notes": ["The conductivity would be 19% higher without four-phonon scattering, and 1% lower in the relaxation-time approximation.", "Our own correction for the longest sound waves, which phono3py's mesh samples poorly, gives 15% of the conductivity.", "By the fitted force constants, the lowest optical mode at Γ is 100 cm⁻¹, moving the atoms mostly perpendicular to c, with 33% of its kinetic energy on Pb, 33% on O, 21% on F and 12% on B; and the lowest mode of the waves that double the cell, at A, is 51 cm⁻¹, moving the atoms mostly perpendicular to c, with 91% of its kinetic energy on Pb.", "A separate calculation of its harmonic spectrum, by frozen waves, found no imaginary mode at its own wavevectors."]}, "run_times": {"this_property": ["Drawing of randomly displaced supercells: 2 s on 4 vCPUs (AMD EPYC).", "r²SCAN single point, 174 runs: from 4 s (24 atoms, 9 k-points) to 20 s (40 atoms, 12 k-points) on 4 vCPUs (AMD EPYC), summing to 32 min.", "r²SCAN DFPT permittivity and Born charges with their ground state (8 atoms, 5×5×5 k-mesh, further k-points of its own for the field's response): 6 s on 4 vCPUs (Intel Xeon 6975P-C).", "phono3py and FourPhonon, phonon Boltzmann transport with three-phonon scattering and randomly sampled four-phonon processes, after a fit of force constants to given forces (8 atoms, 1,331 three-phonon q-points): 4.9 min on 16 vCPUs (AMD EPYC).", "Together these used 3.5 vCPU-hours."]}}